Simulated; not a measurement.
{"formula": "NaLi2Sb", "space_group": "Fm-3m", "property": "lattice thermal conductivity", "of": {"temperature_K": 300}, "method": {"name": "the phonons' Boltzmann equation with three-phonon, four-phonon and isotope scattering, and wave-like tunnelling between branches, on forces from r²SCAN", "program": "The DFT code, phono3py 4.13 and FourPhonon 1.3, with our own scripts for the force constants", "known_error": "In our test of r²SCAN near 300 K on 44 crystals that are bonded in three dimensions, it lay typically 13% above single crystals' measured values and 50% above polycrystals', and one in ten was off by a factor of 2."}, "notes": ["The crystal is taken as perfectly ordered, and any mixing of its elements on one kind of site, as in a solid solution, would usually lower the conductivity, and greatly if their masses differ widely.", "The conductivity is a mean over directions, for the perfect lattice as it is at 0 K, whether or not that survives to this temperature.", "The force constants were fitted to the forces in 72 randomly displaced supercells, with Born charges found by perturbation theory with r²SCAN.", "The strongest bonds set the cubic forces' share, which says little of a loosely held atom.", "The carriers' medians are weighted by the heat that each mode carries, and that of the free path needn't be the product of the other two. These medians follow whichever modes still carry the heat, so more scattering can raise them.", "Branches are counted from the lowest at each wavevector.", "The phonons' mesh has 3,375 wavevectors, and a listed mode's share of the heat is that of all its equivalent wavevectors together. The modes nearest Γ also stand for the longer waves that the mesh misses, so their shares, and those of the lowest frequencies, depend on the mesh. The four-phonon rates are sampled at random, so the lifetime and share of a mode that is scattered mostly that way can be far off.", "Tunnelling between branches is in the conductivity, and is left out of the shares of the heat and of the medians.", "Wavevectors q are in the reciprocal axes of the conventional cell.", "The values leave out spin–orbit coupling.", "The remaining notes are on the crystal's structure and ground state.", "With spin–orbit coupling a gap in r²SCAN is usually too narrow, so it needn't be nearer the real one than the gap without."], "caution": "Some of these results are doubtful; see the notes after them.", "structure": {"cell": {"a": 6.809}, "sites": [["Na", "4a", 0, 0, 0], ["Li", "8c", 0.25, 0.25, 0.25], ["Sb", "4b", 0.5, 0.5, 0.5]], "relaxed_in": "r²SCAN", "starting_structure": "a calculated one from the Materials Project"}, "values": {"conductivity_W_per_m_K": 3.7, "isotopically_pure_conductivity_W_per_m_K": 3.8, "conductivity_in_100_nm_grains_W_per_m_K": 3.1, "frequency_below_which_heat_is_carried_in_100_nm_grains_cm-1": {"50%": 76, "90%": 118}, "percent_of_heat_by_the_lowest_three_branches_in_100_nm_grains": 88, "lattice_thermal_diffusivity_mm2_per_s": 1.9, "isochoric_heat_capacity_MJ_per_m3_K": 1.92, "heat_carriers": {"median_free_path_nm": 16, "median_speed_km_per_s": 2.2, "median_lifetime_ps": 7.4, "percent_of_heat_capacity_that_carries_half_the_heat": 3.6}, "frequency_below_which_heat_is_carried_cm-1": {"50%": 71, "90%": 109}, "percent_of_heat_by_frequency_cm-1": {"0 to 40": 13, "40 to 60": 20, "60 to 80": 28, "80 to 100": 26, "100 to 120": 6, "120 to 140": 3, "140 to 160": 2, "over 160": 4}, "percent_of_heat_by_branch": {"1": 27, "2": 31, "3": 32, "4": 2, "5": 2, "6": 4, "7 to 12": 3}, "modes_that_carry_the_most_heat": [{"branch": 3, "at": "q = (1/5, 1/15, 1/15)", "equivalent_wavevectors": 24, "frequency_cm-1": 46, "speed_km_per_s": 4.1, "lifetime_ps": 11, "percent_of_heat": 2.5}, {"branch": 3, "at": "q = (1/15, 1/15, 1/15)", "equivalent_wavevectors": 8, "frequency_cm-1": 27, "speed_km_per_s": 4.6, "lifetime_ps": 17, "percent_of_heat": 2.3}, {"branch": 3, "at": "q = (1/5, 1/5, 1/15)", "equivalent_wavevectors": 24, "frequency_cm-1": 62, "speed_km_per_s": 3.8, "lifetime_ps": 11, "percent_of_heat": 2.0}, {"branch": 3, "at": "q = (4/15, 2/15, 0)", "equivalent_wavevectors": 24, "frequency_cm-1": 60, "speed_km_per_s": 3.6, "lifetime_ps": 12, "percent_of_heat": 1.8}, {"branch": 2, "at": "q = (1/3, 1/5, 1/15)", "equivalent_wavevectors": 48, "frequency_cm-1": 56, "speed_km_per_s": 2.7, "lifetime_ps": 10, "percent_of_heat": 1.8}, {"branch": 3, "at": "q = (2/15, 0, 0)", "equivalent_wavevectors": 6, "frequency_cm-1": 26, "speed_km_per_s": 3.9, "lifetime_ps": 25, "percent_of_heat": 1.6}, {"branch": 3, "at": "q = (1/3, 1/5, 1/15)", "equivalent_wavevectors": 48, "frequency_cm-1": 77, "speed_km_per_s": 3.1, "lifetime_ps": 6.0, "percent_of_heat": 1.4}, {"branch": 3, "at": "q = (4/15, 2/15, 2/15)", "equivalent_wavevectors": 24, "frequency_cm-1": 68, "speed_km_per_s": 3.6, "lifetime_ps": 8.1, "percent_of_heat": 1.3}], "heat_capacity_weighted_anharmonic_linewidth_percent_of_frequency": 2.0, "that_linewidth_without_four_phonon_scattering_percent": 1.0, "cubic_forces_at_classical_thermal_displacements_percent_of_harmonic": 21, "four_phonon_percent_of_heat_carrying_phonons_scattering": 32, "tunnelling_percent_of_conductivity": 4}, "ground_state": {"method": "r²SCAN", "program": "dft", "energy_above_hull_meV_per_atom": 0, "magnetic_order": "none"}, "notes_on_the_results": {"notes": ["The conductivity would be 106% higher without four-phonon scattering, and 1% higher in the relaxation-time approximation. The rise without four-phonon scattering is more than those collisions' share suggests, partly since it rests on modes with little other scattering, which are sampled coarsely.", "Our own correction for the longest sound waves, which phono3py's mesh samples poorly, gives 4% of the conductivity.", "The grains' walls are taken to scatter every phonon. The conductivity in grains includes 0.15 W/(m K) of tunnelling, which was calculated again with the walls' scattering added to the modes' widths.", "Tunnelling isn't calculated again for the mean values without four-phonon scattering and with one isotope of each element, but is held at 0.15 W/(m K).", "By the fitted force constants, the lowest optical mode at Γ is 137 cm⁻¹, with 73% of its kinetic energy on Na and 21% on Sb; and the lowest mode of the waves that double the cell, at L, is 74 cm⁻¹, moving the atoms mostly across the wavevector, with 98% of its kinetic energy on Sb. A mode can be low because its atoms are heavy, so these shares needn't show which atom is held most loosely.", "A separate calculation of its harmonic spectrum, by frozen waves, found no imaginary mode at its own wavevectors.", "The remaining notes are on the crystal's structure and ground state.", "Without spin–orbit coupling, a narrow gap in r²SCAN of a compound of Sb, Te, Hg or Tl can be too wide as well as too narrow."]}, "run_times": {"this_property": ["Drawing of randomly displaced supercells: 1 s on 4 vCPUs (AMD EPYC).", "r²SCAN single point, 70 runs: from 6 s (16 atoms, 16 k-points) to 19 s (28 atoms, 16 k-points) on 4 vCPUs (AMD EPYC), summing to 14 min.", "r²SCAN single point, 6 runs (32 atoms): from 7 s (16 k-points) to 13 s (36 k-points) on 16 vCPUs (AMD EPYC), summing to 59 s.", "r²SCAN DFPT permittivity and Born charges with their ground state (4 atoms, 6×6×6 k-mesh, further k-points of its own for the field's response): 13 s on 4 vCPUs (AMD EPYC).", "phono3py and FourPhonon, phonon Boltzmann transport with three-phonon scattering and randomly sampled four-phonon processes, after a fit of force constants to given forces (4 atoms, 3,375 three-phonon q-points): 87 s on 16 vCPUs (AMD EPYC).", "Together these used 96 vCPU-minutes."]}}